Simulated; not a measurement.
{"formula": "GaP", "space_group": "F-43m", "property": "the cohesive energy", "method": {"name": "diffusion Monte Carlo on cohesion, starting from the crystal as relaxed in r²SCAN", "program": "QMCPACK 4.4.0; Quantum ESPRESSO 7.5", "as_run": ["QMCPACK calculated the energy by diffusion Monte Carlo, with the nodes of LDA's orbitals, for the structure that r²SCAN relaxed, and moved no atom."], "by_quantity": ["cohesive energy: diffusion Monte Carlo"], "in_general": "Fixed-node diffusion Monte Carlo on LDA's orbitals with ccECP pseudopotentials, extrapolated from two supercells and two time steps, without vibrations or spin–orbit coupling. In our tests this set-up missed twelve simple crystals' measurements without zero-point energy (Goldzak et al., 2022) by 0.05 eV per atom on average and 0.12 at most. r²SCAN's average was 0.06. This set-up missed some compounds of Ti or later groups' metals by up to 0.8. Quantum ESPRESSO gives the crystal's orbitals and size corrections, and QMCPACK its energy. The free atoms are QMCPACK's on PySCF's orbitals, or PySCF's alone for H, Li, Be, Na and Mg. Our own scripts extrapolate the energies.", "caveats": ["In our tests, compounds of Ga, Ge, In, Sn, Pb and Bi, whose pseudopotentials have the outer d shell in the core, were bound from 0.5 eV too strongly to 1.2 too weakly for each such atom, so the cohesive energy of GaP may be off by up to 0.60 eV per atom, beyond its error.", "Spin–orbit coupling, which is left out, lowers the free atoms by about 0.04 eV per atom, by measured or calculated levels, so the cohesive energy of GaP is too high by up to about that much, here and in a functional alike.", "The error is that of the walks' statistics and of the extrapolation from two supercells to an endless crystal, with an allowance for the fixed nodes and the pseudopotentials. That allowance, 0.06 eV per atom, mostly cancels between two forms of one formula. But a run scatters by about 0.02, or about its statistical error where that is larger, and such scatter doesn't cancel."]}, "notes": ["QMCPACK calculated the energy by diffusion Monte Carlo, with the nodes of LDA's orbitals, for the structure that r²SCAN relaxed, and moved no atom.", "The error is that of the walks' statistics and of the extrapolation from two supercells to an endless crystal, with an allowance for the fixed nodes and the pseudopotentials. That allowance, 0.06 eV per atom, mostly cancels between two forms of one formula. But a run scatters by about 0.02, or about its statistical error where that is larger, and such scatter doesn't cancel. The statistical error is a chosen aim, which longer walks would lower."], "caution": "Some of these results are doubtful; see the notes after them.", "values": {"cohesive_energy_by_diffusion_Monte_Carlo_in_eV_per_atom": 3.66, "correction_by_diffusion_Monte_Carlo_to_the_cohesive_energy_in_eV_per_atom": null}, "structure": {"cell": {"a": 5.451}, "sites": [["Ga", "4a", 0, 0, 0], ["P", "4c", 0.25, 0.25, 0.25]], "relaxed_in": "r²SCAN", "starting_structure": "a measured one from the Crystallography Open Database"}, "notes_on_the_results": {"notes": ["Cohesive energy by diffusion Monte Carlo: 3.66 ± 0.07 eV per atom, from free atoms with the same pseudopotentials, without zero-point motion.", "r²SCAN itself gives 3.64 eV per atom. The difference, 0.02, doesn't count as a correction, since this set-up may have a larger error for such a compound.", "The walks were in supercells of 16 and 60 atoms at a time step of 0.025 Ha⁻¹, and in the smaller at 0.05 too. Their cohesive energies were first corrected in LDA, by +0.072 and −0.040 eV per atom for their k-points, and by −0.347 and −0.093 for their size, after Kwee, Zhang and Krakauer (2008). The extrapolation to an endless crystal then changes the larger's by −0.017, and that to no time step by −0.002. The walks' statistics alone give an error of 0.016. In our tests, compounds of Ga, Ge, In, Sn, Pb and Bi, whose pseudopotentials have the outer d shell in the core, were bound from 0.5 eV too strongly to 1.2 too weakly for each such atom, so the cohesive energy of GaP may be off by up to 0.60 eV per atom, beyond its error. Spin–orbit coupling, which is left out, lowers the free atoms by about 0.04 eV per atom, by measured or calculated levels, so the cohesive energy of GaP is too high by up to about that much, here and in a functional alike."], "on_the_method": {"uncertainty_of_the_calculation": {"cohesive energy": "0.07 eV per atom"}}}, "run_times": {"this_calculation": ["Quantum ESPRESSO, LDA ground states without and with the KZK finite-size correction (2 atoms, 288 k-points, 90 Ry cutoff): 7 s on 16 vCPUs (Intel Xeon)."]}}